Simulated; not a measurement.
{"material": "amorphous Al₉₄Te₆ oxide", "family": "optical oxide films and glasses", "design": {"base": "Al", "second": "Te", "second_percent": 6, "third": null, "third_percent": 0, "fourth": null, "fourth_percent": 0}, "nominal_atomic_percent": {"Al": 37.15, "O": 60.47, "Te": 2.37}, "method": "One cell of this glass, which learned potentials quenched from the melt and DFT then relaxed. One cell's values scatter about the glass's. Springs kept the hot anions from pairing. So fast a quench leaves more disorder than a real glass has, and the composition may really crystallise or unmix. VASP then calculated the cells in r²SCAN+rVV10 at one k-point, without spin. A cell counts as relaxed if no force is over 0.15 eV/Å. A learned potential proposes how the ions follow a strain or a field, and directions in which it slides are pinned. That can leave one cell's modulus a fifth too high. The moduli are Voigt's averages, an upper bound. Neighbours are counted within 1.32 times the cation's usual distance to its three nearest anions, and their means are over the cations. The mean bond length averages each kind of bond's median. The formation energy is from the elements' crystals and molecules, whose runs had their own cutoff and k-meshes, with no correction. The electrons' responses are plain r²SCAN's. The spectrum is of independent electrons on a finer mesh, with the empty bands raised by HSE06's shift. Tauc's line is fitted where α is 30,000 to 100,000 per cm, and no gap is given where it ends well below the cells' lowest transitions. The index is at 633 nm, from ε∞ in a finite field, with that spectrum's dispersion.", "check_against_measurements": {"summary": "Against measurements on dense films and bulk glasses of oxides and oxynitrides, this method's mean error, and its root-mean-square error in a change, were: density 1% low and 5% (45 cases); Young's modulus 18% low and 21% (29 cases); index 1% high and 3% (34 cases); dielectric constant κ 3% low and 37% (76 cases); Tauc gap 13% low and 23% (31 cases, and 1 with no value). Over amorphous materials of all sorts, they were 1% high and 2% for 50 bond lengths, and 1% high and 13% for 53 coordination numbers. No formation energy or thermal conductivity was compared.", "properties": {"density": {"bar": "met", "least_change_taken_as_resolved": "12%"}, "Young's modulus": {"bar": "missed, with an error in a change of 21% (23% among films), against a bar of 11% and 64% for predicting no change", "least_change_taken_as_resolved": "26%"}, "refractive index": {"bar": "missed, with an error in a change of 4.1% among films, against a bar of 3.5% and 19% for predicting no change", "least_change_taken_as_resolved": "7%"}, "dielectric constant κ": {"bar": "missed, with an error in a change of 37% (45% among films), against a bar of 15% and 90% for predicting no change", "least_change_taken_as_resolved": "57%"}, "Tauc gap": {"bar": "missed, with an error in a change of 23%, against a bar of 9% and 39% for predicting no change", "least_change_taken_as_resolved": "26%"}, "mean bond length": {"bar": "missed, with an error in a change of 2.7% among films, against a bar of 2% and 22% for predicting no change", "least_change_taken_as_resolved": "4%"}, "mean coordination number": {"bar": "missed, with an error in a change of 13% (15% among films), against a bar of 10% and 69% for predicting no change", "least_change_taken_as_resolved": "17%"}}}, "atoms_in_the_cell": {"Al": 36, "O": 60, "Te": 3}, "density_g_per_cm3": 3.441, "youngs_modulus_gpa": 139.527, "mean_coordination": 4.462, "mean_bond_length_angstrom": 1.817, "formation_energy_ev_per_atom": -3.021, "bulk_modulus_gpa": 99.579, "shear_modulus_gpa": 55.085, "failures": [], "structure_from_the_learned_potential": {"cubic_cell_side_angstrom": 10.374, "positions_angstrom": {"Al": [[0.65, 7.692, 4.128], [3.495, 1.904, 0.073], [8.276, 4.246, 1.53], [9.843, 9.608, 2.091], [5.608, 4.022, 1.941], [7.636, 7.112, 2.463], [8.598, 0.938, 4.932], [2.905, 7.774, 9.262], [2.599, 3.072, 5.638], [7.057, 10.118, 2.709], [7.574, 3.794, 4.346], [1.136, 10.172, 9.822], [6.126, 3.849, 9.325], [2.81, 2.475, 2.522], [7.484, 5.053, 7.22], [7.829, 8.316, 7.858], [0.169, 9.511, 6.568], [8.785, 6.612, 5.292], [5.94, 2.325, 6.413], [0.731, 4.789, 3.378], [1.926, 7.462, 1.475], [9.855, 2.405, 2.717], [5.838, 8.067, 10.315], [4.883, 1.682, 4.062], [6.239, 0.755, 10.283], [8.619, 0.731, 7.641], [3.148, 8.052, 6.27], [8.835, 1.243, 0.043], [2.922, 5.956, 4.528], [8.397, 6.397, 9.823], [4.574, 6.787, 2.266], [5.653, 6.792, 5.185], [4.416, 4.975, 7.23], [6.004, 9.751, 5.706], [3.406, 5.006, 0.014], [4.116, 9.856, 1.798]], "O": [[4.871, 8.38, 5.381], [1.892, 4.852, 8.148], [3.667, 9.046, 7.876], [6.08, 2.909, 4.735], [6.535, 3.443, 7.649], [1.108, 10.041, 8.062], [5.239, 9.728, 0.349], [2.389, 1.047, 9.446], [9.534, 4.278, 2.767], [0.645, 8.345, 2.453], [6.99, 4.586, 2.874], [4.568, 5.306, 1.345], [9.776, 0.601, 3.138], [2.221, 7.534, 4.801], [6.078, 7.516, 1.693], [7.574, 0.788, 9.19], [8.591, 2.433, 4.032], [1.973, 6.011, 2.741], [5.035, 0.859, 5.745], [2.871, 3.411, 0.667], [3.516, 8.193, 2.09], [3.571, 6.215, 6.271], [4.611, 6.104, 3.88], [7.527, 1.419, 6.425], [2.316, 6.379, 0.084], [4.633, 2.753, 2.556], [2.06, 9.64, 5.918], [5.933, 5.727, 6.576], [9.928, 8.305, 5.375], [1.932, 4.506, 4.826], [6.74, 3.695, 0.61], [7.299, 7.023, 4.263], [5.275, 0.113, 3.001], [6.585, 9.24, 7.216], [7.406, 5.205, 9.028], [2.0, 8.801, 0.08], [9.827, 0.659, 6.112], [8.38, 6.058, 1.178], [4.51, 4.629, 9.012], [10.085, 10.356, 0.479], [7.441, 7.893, 9.573], [10.05, 6.578, 9.245], [9.179, 2.68, 1.01], [7.325, 10.128, 4.454], [5.127, 2.027, 9.821], [4.536, 7.272, 9.606], [8.272, 6.804, 7.029], [9.196, 9.364, 7.832], [4.114, 3.376, 6.513], [3.107, 2.004, 4.298], [1.17, 3.0, 2.806], [1.874, 7.479, 7.804], [9.76, 4.23, 7.827], [10.146, 6.176, 4.199], [8.263, 8.782, 2.281], [7.382, 0.757, 1.293], [1.457, 2.421, 6.886], [8.219, 4.829, 5.582], [3.096, 0.914, 1.559], [9.739, 1.651, 8.776]], "Te": [[0.517, 6.077, 7.602], [0.726, 3.099, 8.553], [2.817, 0.335, 7.369]]}}, "structure_relaxed_by_dft": {"cubic_cell_side_angstrom": 10.375, "positions_angstrom": {"Al": [[0.648, 7.692, 4.127], [3.492, 1.896, 0.075], [8.274, 4.245, 1.523], [9.843, 9.609, 2.089], [5.603, 4.019, 1.934], [7.639, 7.109, 2.463], [8.602, 0.94, 4.927], [2.913, 7.774, 9.272], [2.594, 3.074, 5.637], [7.057, 10.115, 2.711], [7.562, 3.797, 4.342], [1.134, 10.178, 9.819], [6.133, 3.852, 9.32], [2.804, 2.473, 2.526], [7.488, 5.053, 7.217], [7.834, 8.315, 7.855], [0.168, 9.514, 6.566], [8.784, 6.612, 5.291], [5.937, 2.325, 6.411], [0.73, 4.793, 3.373], [1.929, 7.468, 1.481], [9.849, 2.411, 2.722], [5.849, 8.067, 10.314], [4.876, 1.684, 4.062], [6.238, 0.759, 10.289], [8.613, 0.731, 7.637], [3.151, 8.048, 6.267], [8.831, 1.24, 0.042], [2.917, 5.955, 4.525], [8.406, 6.394, 9.82], [4.574, 6.778, 2.26], [5.658, 6.79, 5.179], [4.424, 4.974, 7.229], [6.001, 9.749, 5.696], [3.394, 4.994, 0.002], [4.116, 9.853, 1.805]], "O": [[4.868, 8.375, 5.382], [1.889, 4.862, 8.222], [3.665, 9.059, 7.87], [6.072, 2.908, 4.731], [6.527, 3.452, 7.64], [1.117, 10.041, 8.056], [5.241, 9.725, 0.357], [2.379, 1.05, 9.45], [9.532, 4.282, 2.764], [0.645, 8.347, 2.454], [6.985, 4.586, 2.864], [4.564, 5.301, 1.335], [9.775, 0.602, 3.14], [2.216, 7.535, 4.803], [6.08, 7.508, 1.687], [7.571, 0.784, 9.19], [8.58, 2.434, 4.028], [1.972, 6.019, 2.746], [5.033, 0.856, 5.742], [2.869, 3.403, 0.668], [3.524, 8.192, 2.09], [3.559, 6.207, 6.278], [4.606, 6.105, 3.881], [7.524, 1.421, 6.422], [2.334, 6.391, 0.095], [4.626, 2.755, 2.559], [2.067, 9.651, 5.918], [5.934, 5.734, 6.574], [9.934, 8.303, 5.383], [1.931, 4.506, 4.821], [6.736, 3.688, 0.605], [7.293, 7.025, 4.261], [5.276, 0.113, 3.007], [6.593, 9.232, 7.2], [7.417, 5.2, 9.026], [2.0, 8.808, 0.076], [9.829, 0.663, 6.112], [8.382, 6.061, 1.176], [4.515, 4.627, 9.01], [10.082, 10.353, 0.475], [7.45, 7.888, 9.569], [10.065, 6.563, 9.254], [9.173, 2.676, 1.009], [7.329, 10.122, 4.455], [5.119, 2.02, 9.815], [4.552, 7.285, 9.578], [8.29, 6.802, 7.034], [9.197, 9.368, 7.833], [4.11, 3.379, 6.509], [3.103, 2.005, 4.302], [1.167, 3.0, 2.809], [1.879, 7.477, 7.815], [9.767, 4.224, 7.829], [10.137, 6.18, 4.193], [8.266, 8.781, 2.281], [7.383, 0.752, 1.296], [1.443, 2.454, 6.887], [8.214, 4.83, 5.577], [3.095, 0.908, 1.566], [9.736, 1.652, 8.774]], "Te": [[0.541, 6.075, 7.627], [0.714, 3.089, 8.551], [2.812, 0.328, 7.369]]}}, "run_times": ["melt and quench on the learned potential PET-MAD-S 1.6 (with VASP's single points, to correct its pressure), 6 runs (99 to 101 atoms): 6,339 to 8,358 s each on 4 vCPUs (AMD EPYC).", "r²SCAN+rVV10 relaxation in VASP, 6 runs (99 to 101 atoms): 328 to 1,816 s each on 16 vCPUs (AMD EPYC).", "r²SCAN response to a field in VASP, 4 runs (99 to 101 atoms): 599 to 910 s each on 16 vCPUs (AMD EPYC).", "r²SCAN+rVV10 force constants in VASP, 4 runs (99 to 101 atoms): 339 to 673 s each on 16 vCPUs (AMD EPYC).", "r²SCAN+rVV10 elastic constants in VASP, 6 runs (99 to 101 atoms): 600 to 800 s each on 16 vCPUs (AMD EPYC).", "HSE06 levels in VASP, 4 runs (99 to 101 atoms): 74 to 117 s each on 16 vCPUs (AMD EPYC, Intel Xeon).", "r²SCAN optical spectrum in VASP, 4 runs (99 to 101 atoms): 341 to 691 s each on 16 vCPUs (AMD EPYC)."]}